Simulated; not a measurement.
{"material": "In(101) on TiSi(110) (FeB structure)", "family": "metal films on silicides and a germanide", "design": {"metal": "In(101)", "substrate": "TiSi(110)"}, "interface": "In(101) on TiSi(110) (FeB structure)", "metal_structure": "body-centred tetragonal", "model": "A clean film on a clean face, at 0 K. It is strained to a common cell with at least six of its atoms to a layer, and never to a smaller one or a multiple of that, even where the two lattices match, so it usually meets the face at many different sites. The work of adhesion is the work to part them, or twice the metal's surface energy if that is less. The contact angle follows from it by the Young–Dupré equation.", "method": "r²SCAN+rVV10 with PAW at 450 eV, in the DFT code. The learned potential PET-MAD searched for the face's reconstruction and the film's placing, and DFT relaxed the lowest that it found, with the ceramic's lower half held and the film's outer layers rigid. There is no dipole correction. Each material's crystal and surface energy, and an insulator's band edges, were calculated once beforehand, and aren't among this design's timed runs.", "check_against_measurements": {"summary": "No measurement of wetting was found for these crystals, so the values are unchecked. On insulating oxides and halides, the same method's changes were 0.73 J/m² off, against 0.84 for predicting none.", "properties": {}}, "known_limit": "The work to part is the strained film's, while the metal's surface energy is the unstrained one. The contact angle, the cap on the work of adhesion and any interface energy therefore mix the two, and may be biased where the strain changes the film's area by over 5%, as it does in this cell. The size of that bias wasn't calculated.", "caution": "Some of these results are doubtful; see the notes after them.", "work_of_adhesion_J_per_m2": 1.03, "work_to_part_J_per_m2": 1.53, "work_to_part_before_sides_relax_J_per_m2": 1.82, "work_to_part_by_PET_MAD_J_per_m2": 1.26, "given_back_as_sides_relax_J_per_m2": {"film": 0.22, "ceramic": 0.06}, "contact_angle_degrees": 0, "metal_surface_energy_J_per_m2": 0.52, "ceramic_surface_energy_mean_of_both_faces_J_per_m2": 2.13, "first_layer_above_highest_ceramic_atom_angstrom": 1.84, "first_layer_to_nearest_ceramic_atom": {"In–Ti": {"least_angstrom": 2.76, "mean_angstrom": 2.94, "film_atoms": 11, "film_atoms_near_the_least": 10, "near_means_within_angstrom": 0.35}, "In–Si": {"least_angstrom": 2.76, "mean_angstrom": 2.99, "film_atoms": 11, "film_atoms_near_the_least": 8, "near_means_within_angstrom": 0.35}}, "in_the_top_angstrom_of_a_cell_of_the_bare_face": "2 Ti and 2 Si", "area_angstrom2": 111.1, "film_principal_strains": [0.0513, 0.0116], "angle_as_laid_between_film_shortest_in_plane_bond_and_face_shortest_repeat_degrees": 36.7, "k_mesh": [3, 2, 1], "crystals": ["TiSi is indexed in Pnma, with a = 6.490 Å, b = 3.627 Å, c = 4.982 Å, as DFT relaxed it. It started from the Materials Project's entry mp-7092, which PET-MAD relaxed first."], "structure_relaxed_by_PET_MAD": {"cell_angstrom": [[-7.435, 4.982, 0.0], [-7.435, -9.964, 0.0], [0.0, 0.0, 29.55]], "elements": ["Ti", "Ti", "Ti", "Si", "Si", "Si", "Si", "Si", "Si", "Ti", "Ti", "Ti", "Ti", "Ti", "Ti", "Si", "Si", "Si", "Si", "Si", "Si", "Ti", "Ti", "Ti", "Ti", "Ti", "Ti", "Si", "Si", "Si", "Si", "Si", "Si", "Ti", "Ti", "Ti", "Ti", "Ti", "Ti", "Si", "Si", "Si", "Si", "Si", "Si", "Ti", "Ti", "Ti", "Ti", "Ti", "Ti", "Si", "Si", "Si", "Si", "Si", "Si", "Ti", "Ti", "Ti", "Ti", "Ti", "Ti", "Si", "Si", "Si", "Si", "Si", "Si", "Ti", "Ti", "Ti", "In", "In", "In", "In", "In", "In", "In", "In", "In", "In", "In", "In", "In", "In", "In", "In", "In", "In", "In", "In", "In", "In", "In", "In", "In", "In", "In", "In", "In", "In", "In", "In", "In", "In", "In", "In", "In", "In", "In", "In", "In", "In", "In", "In"], "positions_angstrom": [[-11.619, -4.445, 5.5], [-4.183, 0.537, 5.5], [-4.183, -4.445, 5.5], [-10.778, -1.948, 5.557], [-10.778, -6.93, 5.557], [-3.343, -1.948, 5.557], [-14.07, -4.239, 5.789], [-6.635, 0.743, 5.789], [-6.635, -4.239, 5.789], [-5.826, -6.839, 6.436], [-5.826, 3.125, 6.436], [-5.826, -1.857, 6.436], [-8.749, -3.104, 6.877], [-8.749, -8.086, 6.877], [-8.749, 1.878, 6.877], [-8.023, -0.672, 7.066], [-8.023, -5.654, 7.066], [-0.588, -0.672, 7.066], [-11.188, -3.157, 7.554], [-3.753, 1.825, 7.554], [-3.753, -3.157, 7.554], [-10.446, -0.61, 7.901], [-10.446, -5.592, 7.901], [-3.01, -0.61, 7.901], [-13.323, -4.337, 8.375], [-5.887, 0.645, 8.375], [-5.887, -4.337, 8.375], [-5.128, -6.729, 8.849], [-5.128, 3.234, 8.849], [-5.128, -1.748, 8.849], [-8.335, -4.26, 9.093], [-8.335, -9.242, 9.093], [-8.335, 0.722, 9.093], [-7.588, -1.851, 9.51], [-7.588, -6.833, 9.51], [-7.588, 3.131, 9.51], [-10.446, -3.116, 10.016], [-3.013, 1.855, 10.02], [-3.015, -3.117, 10.024], [-9.723, -0.68, 10.375], [-9.723, -5.665, 10.379], [-2.272, -0.698, 10.412], [-12.897, -3.23, 10.682], [-5.478, 1.75, 10.675], [-5.474, -3.224, 10.677], [-4.705, -5.618, 11.138], [-12.151, -5.625, 11.113], [-4.711, -0.636, 11.128], [-7.596, -4.354, 11.56], [-7.594, -9.336, 11.561], [-7.612, 0.637, 11.584], [-6.842, -6.791, 11.966], [-6.852, 3.172, 11.979], [-6.859, -1.785, 11.966], [-10.002, -4.272, 12.385], [-2.574, 0.692, 12.385], [-10.033, 0.701, 12.38], [-9.324, -1.832, 12.571], [-9.284, -6.839, 12.559], [-1.844, -1.848, 12.692], [-12.218, -3.132, 13.169], [-4.77, 1.83, 13.138], [-4.823, -3.144, 13.157], [-11.432, -0.702, 13.712], [-11.378, -5.734, 13.61], [-3.97, -0.754, 13.663], [-7.361, -8.107, 13.939], [-7.266, 1.88, 13.986], [-7.421, -3.129, 13.9], [-6.474, -5.536, 14.072], [-13.802, -5.536, 14.083], [-6.433, -0.612, 14.137], [-16.282, -5.391, 15.493], [-19.311, -4.531, 16.163], [-20.48, -7.787, 16.148], [-20.597, -11.875, 16.356], [-20.938, -1.742, 16.59], [-22.571, -4.737, 16.575], [-23.252, -9.771, 16.145], [-24.669, -12.305, 15.417], [-17.569, -8.287, 15.318], [-16.984, -11.858, 15.501], [-26.359, -9.362, 16.04], [-15.61, -5.731, 18.679], [-18.768, -6.166, 18.658], [-19.963, -9.564, 18.669], [-21.555, -12.889, 18.889], [-20.744, -3.524, 18.924], [-22.052, -6.833, 18.775], [-23.329, -9.898, 18.991], [-17.338, -2.964, 18.456], [-24.308, -3.713, 18.718], [-25.304, -7.033, 18.518], [-26.618, -10.304, 18.877], [-13.704, -4.652, 21.351], [-17.083, -5.105, 21.351], [-18.435, -8.275, 21.351], [-19.787, -11.446, 21.351], [-19.111, -2.388, 21.351], [-20.463, -5.558, 21.351], [-21.815, -8.728, 21.351], [-23.167, -11.899, 21.351], [-22.491, -2.841, 21.351], [-23.842, -6.011, 21.351], [-25.194, -9.181, 21.351], [-15.659, -4.015, 24.05], [-19.039, -4.468, 24.05], [-20.391, -7.638, 24.05], [-21.743, -10.808, 24.05], [-21.067, -1.75, 24.05], [-22.419, -4.921, 24.05], [-23.77, -8.091, 24.05], [-25.122, -11.261, 24.05], [-17.011, -7.185, 24.05], [-18.363, -10.355, 24.05], [-27.15, -8.544, 24.05]]}, "structure_relaxed_by_DFT": {"cell_angstrom": [[-7.435, 4.982, 0.0], [-7.435, -9.964, 0.0], [0.0, 0.0, 29.55]], "elements": ["Ti", "Ti", "Ti", "Si", "Si", "Si", "Si", "Si", "Si", "Ti", "Ti", "Ti", "Ti", "Ti", "Ti", "Si", "Si", "Si", "Si", "Si", "Si", "Ti", "Ti", "Ti", "Ti", "Ti", "Ti", "Si", "Si", "Si", "Si", "Si", "Si", "Ti", "Ti", "Ti", "Ti", "Ti", "Ti", "Si", "Si", "Si", "Si", "Si", "Si", "Ti", "Ti", "Ti", "Ti", "Ti", "Ti", "Si", "Si", "Si", "Si", "Si", "Si", "Ti", "Ti", "Ti", "Ti", "Ti", "Ti", "Si", "Si", "Si", "Si", "Si", "Si", "Ti", "Ti", "Ti", "In", "In", "In", "In", "In", "In", "In", "In", "In", "In", "In", "In", "In", "In", "In", "In", "In", "In", "In", "In", "In", "In", "In", "In", "In", "In", "In", "In", "In", "In", "In", "In", "In", "In", "In", "In", "In", "In", "In", "In", "In", "In", "In", "In"], "positions_angstrom": [[-11.619, -4.445, 5.5], [-4.183, 0.537, 5.5], [-4.183, -4.445, 5.5], [-10.778, -1.948, 5.557], [-10.778, -6.93, 5.557], [-3.343, -1.948, 5.557], [-14.07, -4.239, 5.789], [-6.635, 0.743, 5.789], [-6.635, -4.239, 5.789], [-5.826, -6.839, 6.436], [-5.826, 3.125, 6.436], [-5.826, -1.857, 6.436], [-8.749, -3.104, 6.877], [-8.749, -8.086, 6.877], [-8.749, 1.878, 6.877], [-8.023, -0.672, 7.066], [-8.023, -5.654, 7.066], [-0.588, -0.672, 7.066], [-11.188, -3.157, 7.554], [-3.753, 1.825, 7.554], [-3.753, -3.157, 7.554], [-10.446, -0.61, 7.901], [-10.446, -5.592, 7.901], [-3.01, -0.61, 7.901], [-13.323, -4.337, 8.375], [-5.887, 0.645, 8.375], [-5.887, -4.337, 8.375], [-5.128, -6.729, 8.849], [-5.128, 3.234, 8.849], [-5.128, -1.748, 8.849], [-8.335, -4.26, 9.093], [-8.335, -9.242, 9.093], [-8.335, 0.722, 9.093], [-7.588, -1.851, 9.51], [-7.588, -6.833, 9.51], [-7.588, 3.131, 9.51], [-10.453, -3.116, 10.013], [-3.02, 1.858, 10.009], [-3.024, -3.118, 10.016], [-9.722, -0.683, 10.373], [-9.722, -5.664, 10.382], [-2.273, -0.699, 10.41], [-12.908, -3.226, 10.683], [-5.489, 1.755, 10.676], [-5.49, -3.218, 10.676], [-4.725, -5.618, 11.13], [-12.166, -5.624, 11.1], [-4.724, -0.637, 11.119], [-7.604, -4.36, 11.57], [-7.599, -9.346, 11.568], [-7.618, 0.629, 11.589], [-6.857, -6.802, 11.959], [-6.861, 3.164, 11.978], [-6.872, -1.792, 11.969], [-10.022, -4.276, 12.385], [-2.592, 0.692, 12.374], [-10.05, 0.692, 12.358], [-9.338, -1.839, 12.565], [-9.299, -6.842, 12.555], [-1.863, -1.854, 12.67], [-12.243, -3.13, 13.179], [-4.792, 1.826, 13.145], [-4.834, -3.137, 13.149], [-11.436, -0.698, 13.708], [-11.396, -5.747, 13.588], [-3.96, -0.77, 13.651], [-7.388, -8.107, 13.927], [-7.298, 1.882, 13.98], [-7.431, -3.126, 13.908], [-6.488, -5.52, 14.041], [-13.822, -5.531, 14.078], [-6.418, -0.602, 14.12], [-16.319, -5.426, 15.505], [-19.333, -4.51, 16.148], [-20.466, -7.638, 16.157], [-20.61, -11.97, 16.253], [-20.943, -1.756, 16.58], [-22.616, -4.861, 16.573], [-23.216, -9.851, 16.141], [-24.711, -12.323, 15.404], [-17.598, -8.35, 15.31], [-17.075, -11.961, 15.478], [-26.349, -9.427, 16.02], [-15.532, -5.753, 18.691], [-18.676, -6.15, 18.63], [-19.995, -9.573, 18.554], [-21.573, -12.857, 18.817], [-20.701, -3.576, 18.868], [-22.027, -6.868, 18.784], [-23.392, -9.838, 18.964], [-17.292, -2.946, 18.507], [-24.296, -3.724, 18.706], [-25.291, -6.981, 18.511], [-26.648, -10.312, 18.847], [-13.713, -4.64, 21.285], [-17.092, -5.093, 21.285], [-18.444, -8.264, 21.285], [-19.796, -11.434, 21.285], [-19.12, -2.376, 21.285], [-20.472, -5.546, 21.285], [-21.824, -8.716, 21.285], [-23.176, -11.887, 21.285], [-22.5, -2.829, 21.285], [-23.852, -5.999, 21.285], [-25.204, -9.169, 21.285], [-15.668, -4.003, 23.985], [-19.048, -4.456, 23.985], [-20.4, -7.626, 23.985], [-21.752, -10.796, 23.985], [-21.076, -1.738, 23.985], [-22.428, -4.909, 23.985], [-23.78, -8.079, 23.985], [-25.132, -11.249, 23.985], [-17.02, -7.173, 23.985], [-18.372, -10.343, 23.985], [-27.159, -8.532, 23.985]]}, "work_of_adhesion_is_capped": "The calculated work to part is larger than the metal's own work of cohesion, so the work of adhesion is the latter. The work to part is the interface's, and a margin of under about 0.1 J/m² doesn't settle which would break first.", "notes_on_the_results": {"warnings": ["The first layer's atoms have moved sideways against one another by 0.9 Å in rms, so that layer has turned or rearranged under the rest of the film, and the results are for that structure. In PET-MAD this placing takes 1.26 J/m² to part, against a median of 1.23 for all 16."]}, "run_times": ["search of a film's placings with PET-MAD (116 atoms): 81 s on 16 vCPUs (Intel Xeon).", "r²SCAN+rVV10 relaxation of a slab, 5 runs (44 to 116 atoms): 99 to 342 s each on 16 vCPUs (AMD EPYC, Intel Xeon)."]}